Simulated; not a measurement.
{"formula": "Cu3(SeO3)2Cl2", "space_group": "C2/m", "property": "relaxed structure and formation energy", "method": {"name": "r²SCAN+rVV10", "program": "dft", "known_error": "On layered crystals in our tests, it missed measured formation enthalpies by 0.08 eV per atom and volumes by 1.9% on average. Its competing phases and elements may have used any of our builds. Put on one zero, their energies agreed within 0.13 meV per atom in nine of ten, but about one magnetic run in fifty ended in another state."}, "notes": ["The hull is built from a list of measured and predicted phases of these elements, in the same method. Most of those were relaxed by a learned potential and then loosely by DFT, which in a few left the potential's cell as it was.", "In our tests the cohesive energies of 22 transition metals missed by 0.4 eV per atom on average, and a compound carries its elements' errors in proportion.", "A label such as Cu1 counts that element's sites, in the structure's order.", "The formation energy is relative to fcc Cu, trigonal Se, Cl₂ molecules and O₂ molecules.", "r²SCAN binds monovalent Cu in oxides too weakly against divalent Cu and the metal, by about 0.1 eV for each Cu atom in our test against measurement. So it makes Cu₂O unstable against CuO and Cu, though the real one is stable. r²SCAN binds monovalent Cu in halides too weakly against divalent Cu and the metal, by 0.3 to 0.5 eV for each Cu atom in our tests against measurement. So it makes the real CuCl, CuBr and CuI unstable, and halides with less Cu too stable.", "Its gap is called direct or indirect in the zone of the magnetic cell, which is twice as large as the crystal's primitive cell and folds its bands.", "Without a U, the gap in r²SCAN+rVV10 of a compound with moments on an open d shell can be several times too narrow.", "r²SCAN+rVV10 can choose the wrong magnetic order, or give one to a crystal that really has none."], "caution": "Some of these results are doubtful; see the notes after them.", "values": {"formation_energy_eV_per_atom": -0.824, "energy_above_hull_meV_per_atom": 1, "cohesive_energy_eV_per_atom": 3.71, "band_gap_eV": 1.0, "gap_is_direct": false, "least_direct_gap_eV": 1.09, "density_g_per_cm3": 4.39, "volume_Å3_per_atom": 15.0, "magnetic_order": "antiferromagnetic", "kind_of_order_is_decided_in_this_method": true, "net_moment_μB_per_formula_unit": 0.0, "dimensions_of_bonding": 2, "is_polar": false, "nearest_neighbours_Å": {"Se–O": 1.67, "Cu–O": 1.91, "Cu–Cl": 2.22}, "neighbours": {"Cu1": "4 O at 1.94 Å and 2 Cl at 3.08 Å [CuO₄ square, angles 75 to 105°]", "Cu2": "4 O (2 at 1.91, 1 at 2.11 and 1 at 2.16 Å) and 1 Cl at 2.22 Å", "Se": "3 O (1 at 1.67 and 2 at 1.76 Å) [SeO₃ trigonal pyramid]", "Cl": "2 Cu at 2.22 and 3.08 Å (80° apart)", "O1": "1 Se at 1.67 Å and 2 Cu at 2.11 and 2.16 Å", "O2": "1 Se at 1.76 Å and 2 Cu at 1.91 and 1.94 Å"}, "shortest_distances_of_other_pairs_Å": {"Cu–Se": 2.84, "Cu–Cu": 3.34}, "lowest_mixture_of_other_formulas": [{"formula": "CuSeO3", "space_group": "Pbca", "share_of_atoms": 0.769, "formation_energy_eV_per_atom": -0.832, "structure_is_from": "the Materials Project"}, {"formula": "CuCl2", "space_group": "C2/m", "share_of_atoms": 0.231, "formation_energy_eV_per_atom": -0.804, "structure_is_from": "the Materials Project"}], "energy_above_that_mixture_meV_per_atom": 1}, "measured": ["Measured at 292 K: a = 8.933 Å, b = 6.216 Å, c = 7.582 Å and β = 110.24° (Becker et al., Acta Crystallographica C, 2006; COD 2015726). The relaxed volume is 1.3% smaller. In the measured cell, the relaxed fractional coordinates put every atom within 0.15 Å of its measured place.", "Measured: volume 15.19 Å³/atom (292 K, diffraction)."], "structure": {"cell": {"a": 8.96, "b": 6.164, "c": 7.545, "beta": 110.69}, "sites": [["Cu", "2a", 0, 0, 0], ["Cu", "4i", 0.4154, 0, 0.1645], ["Se", "4i", 0.1601, 0, 0.7353], ["Cl", "4i", 0.2904, 0, 0.3722], ["O", "4i", 0.3539, 0, 0.8675], ["O", "8j", 0.0821, 0.1913, 0.8524]], "relaxed_in": "r²SCAN+rVV10", "before_relaxation": {"source": "a measured one from the Crystallography Open Database", "space_group": "C2/m", "cell": {"a": 8.933, "b": 6.216, "c": 7.582, "beta": 110.24}, "sites": [["Cu", "2a", 0, 0, 0], ["Cu", "4i", 0.4303, 0, 0.1796], ["Se", "4i", 0.1576, 0, 0.7371], ["Cl", "4i", 0.2891, 0, 0.3702], ["O", "4i", 0.3508, 0, 0.8657], ["O", "8j", 0.08, 0.191, 0.8494]]}}, "notes_on_the_results": {"notes": ["A learned potential took the relaxation's first steps, and DFT finished it. Its relaxation looked for no distortion of lower symmetry, except any that an order of spins or orbitals brings. A separate calculation of its harmonic phonons, in the same method, gave an imaginary mode. That may mean that the crystal would distort at 0 K, but in a metal or a magnet it can also be only an error of that calculation. These values are for the structure as given.", "Through its 2 Cl and 4 O, Cu1 shares edges with 2 Se, and corners with 6 Cu (Cu–Cl/O–Cu 80 to 131°). Through its 1 Cl and 4 O, Cu2 shares an edge with 1 Cu, and corners with 3 Cu (Cu–Cl/O–Cu 80 to 131°) and 4 Se. Through its 3 O, Se shares an edge with 1 Cu, and corners with 4 Cu.", "The strongest bonds, judged by their lengths, form layers, and the shortest contact between those is Se–Cl at 3.34 Å.", "Another structure of this formula, a measured one (COD 1526022) in space group P-1, lies 1 meV per atom above the crystal, which counts as a tie, and has nearly the same volume."]}, "run_times": {"relaxation_and_ground_state": ["r²SCAN+rVV10 single point, 2 runs (13 atoms): 9 s (96 k-points, light settings) and 15 s (48 k-points, spin-polarised) on 4 vCPUs (AMD EPYC).", "r²SCAN+rVV10 single point, 24 runs (spin-polarised): from 7 s (13 atoms, 96 k-points, light settings) to 18 s (13 atoms, 240 k-points) on 16 vCPUs (AMD EPYC), summing to 5.0 min.", "r²SCAN+rVV10 relaxation, 6 runs (spin-polarised): from 18 s (13 atoms, 196 k-points, 2 steps) to 60 s (26 atoms, 96 k-points, 2 steps) on 16 vCPUs, summing to 3.1 min.", "r²SCAN+rVV10 single point with band energies, 2 runs (26 atoms, 96 k-points, spin-polarised): 28 s (bands at 71 k-points) and 33 s (bands at 49 k-points) on 16 vCPUs (AMD EPYC).", "Together these used 2.5 vCPU-hours."]}}